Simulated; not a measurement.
{"about": "The threshold displacement energy is the least kinetic energy that one atom of a crystal has to be given for a defect to be left behind. It decides which ions and electrons damage the crystal in plasma etching, ion implantation and electron microscopy, and it depends strongly on the direction of the kick.", "case": "Se, bonded to 3 W, in WSe2 (2H structure), kicked in one direction (random direction 4, along [−0.11 −0.89 1 −0.55], 104° from pointing at a bonded neighbour)", "series": ["Displacing Se, bonded to 3 W, in WSe2 (2H structure), as the kick's direction (indexed in hexagonal axes) changes", "Displacing an atom X, bonded to 3 A, in crystals AX2 of the 2H structure, with the kick's direction fixed (random direction 4, along [−0.11 −0.89 1 −0.55], 104° from pointing at a bonded neighbour), as the crystal changes"], "method": "Born–Oppenheimer molecular dynamics in r²SCAN, in VASP (plane waves to 300 eV, the PAW files W_sv, Se, the Γ point alone, no spin, and Gaussian smearing of 0.1 eV), in a cell of 150 atoms at the lattice constants of r²SCAN+rVV10. One atom of the relaxed crystal is given the kick, and our own velocity Verlet integrator moves the atoms on VASP's forces. Friction on the half of the atoms that lie farthest from the kick stands in for the rest of the crystal. A trajectory ends once every atom is back on a site of its own element, though not necessarily its first one, or once the damage has stopped changing. What is left is then relaxed, and counts as damage if an atom is still out of place and the cell lies over 0.5 eV above the perfect one. The kick is raised in strides of 20%, or more while no atom gets far, and the first stride that leaves damage is halved. Where an atom first went over 1.8 bonds and came back, at under two thirds of the threshold, the kicks 9.5% on either side are tried too. This is the bulk crystal, in which the next layer stops an atom that would leave a monolayer.", "limits": "The nuclei are classical and start at rest, with no thermal or zero-point motion, which would blur the threshold. The electrons stay in their lowest state without spin, so excited states and doping play no part. The cell as a whole is neutral, though a vacancy and an interstitial in it can take opposite charges. Damage counts as lasting if it's still there at the end, however small the barrier to its healing, so much of it may not survive at room temperature. A stronger kick doesn't always leave more damage, and a narrow window of damage can be missed between the kicks that were tried, or below them.", "tests_of_the_method": "The cell's size, the friction and the rules for ending a trajectory were tested without DFT, on 180 thresholds in eight classical models of Si, diamond, SiC, GaN, CdTe, quartz and MgO, against longer runs in cells of about 4,000 atoms with no friction, and with the damage relaxed in both. Of the thresholds for any damage, 60% were the same and 86% within 20%, but 8% differed by over a factor of 1.5, and those for a vacancy and an interstitial did about as well. In the same models a search in steps of 9.5% found a lower window of damage in a tenth of the cases, a median 30% lower. The PAW files' errors at short range are from two free atoms' energy in r²SCAN, in VASP at 400 eV, less that with all electrons, in PySCF. Of 24 relaxed vacancy–interstitial pairs that were drawn at random (in Al2O3, AlN, GaAs, Ge, MgO, Si3N4, SiC, SiGe, SiO2), and run for 0.5 ps at about 250 K, 24 lasted. ", "lab_check": "In crystals of this sort these thresholds haven't been checked against measurements. In oxides, the same method's least thresholds for O came out 60% and 72% under two measured ones.", "crystal_in_r²SCAN": {"name": "WSe2 (2H structure)", "axes_in_which_directions_are_indexed_Å": {"a": [3.305, 0.0, 0.0], "b": [-1.653, 2.863, 0.0], "c": [0.0, 0.0, 13.18]}, "volume_per_atom_Å³": 20.78, "masses_Da": {"W": 183.84, "Se": 78.97}, "shortest_distance_between_the_supercell's_images_Å": 15.8, "the_struck_atom's_bonds_Å": {"W": [2.53, 2.53, 2.53]}, "note": "The cell, and so its axes and volume, are r²SCAN+rVV10's.", "the_struck_atom's_Bader_charge": -0.55, "mean_Bader_charges": {"W": 1.09, "Se": -0.55}}, "direction": {"name": "random direction 4, along [−0.11 −0.89 1 −0.55], 104° from pointing at a bonded neighbour", "unit_vector": [-0.057, -0.595, -0.802], "atoms_near_its_line": [{"element": "Se", "ahead_Å": 3.09, "aside_Å": 2.18}, {"element": "Se", "ahead_Å": 3.28, "aside_Å": 1.88}, {"element": "Se", "ahead_Å": 4.88, "aside_Å": 1.16}]}, "threshold_displacement_energy_in_r²SCAN": {"for_any_lasting_damage": {"eV": 11.4, "between_eV": [10.9, 11.9]}, "for_a_vacancy_and_an_interstitial": {"eV": 11.4, "between_eV": [10.9, 11.9]}, "about": "Each is the middle of the two kicks that it lies between. The second needs an empty site: one that is left over when as many sites as possible are each given an atom of their own, within 0.8 of their shortest bond, or 0.65 for an atom of another element that has a nearer site. The second is usually sought up to three times the first, or 153 eV. The first also counts switched bonds and swapped atoms, if they cost over 0.5 eV. Either counts damage among any of the crystal's elements, and not only the struck one."}, "kicks_tried_in_r²SCAN": [{"kick_eV": 6.91, "outcome": "no damage: the crystal healed", "farthest_move_of_the_struck_atom_Å": 1.89, "most_kinetic_energy_of_another_atom_eV": 2.0, "fs": 228, "steps": 48, "drift_in_energy_as_percent_of_the_kick": 0.5}, {"kick_eV": 8.29, "outcome": "no damage: the crystal healed", "farthest_move_of_the_struck_atom_Å": 2.36, "most_kinetic_energy_of_another_atom_eV": 2.8, "fs": 324, "steps": 65, "drift_in_energy_as_percent_of_the_kick": 1.2}, {"kick_eV": 9.95, "outcome": "no damage: the crystal healed", "farthest_move_of_the_struck_atom_Å": 2.71, "most_kinetic_energy_of_another_atom_eV": 2.7, "fs": 353, "steps": 74, "drift_in_energy_as_percent_of_the_kick": 0.9}, {"kick_eV": 10.9, "outcome": "no damage: the crystal healed", "farthest_move_of_the_struck_atom_Å": 2.85, "most_kinetic_energy_of_another_atom_eV": 2.5, "fs": 380, "steps": 81, "drift_in_energy_as_percent_of_the_kick": -1.1}, {"kick_eV": 11.9, "outcome": "damage (empty sites: 1 Se; atoms between sites or sharing one: 1 Se)", "farthest_move_of_the_struck_atom_Å": 6.25, "most_kinetic_energy_of_another_atom_eV": 0.4, "stored_energy_eV": 6.83, "fs": 1369, "steps": 199, "drift_in_energy_as_percent_of_the_kick": -3.0}], "course_of_the_weakest_damaging_kick_in_r²SCAN": {"kick_eV": 11.9, "columns": ["fs", "the struck atom's distance from its site, Å", "its kinetic energy, eV", "the cell's potential energy, eV"], "rows": [[7.21, 0.38, 11.16, 0.74], [9.37, 0.5, 10.77, 1.13], [13.8, 0.72, 9.86, 2.03], [18.44, 0.94, 8.89, 2.98], [28.54, 1.38, 6.94, 4.86], [43.22, 1.94, 4.88, 6.8], [60.92, 2.48, 2.94, 8.54], [95.43, 2.99, 0.88, 9.84], [139.47, 2.97, 0.87, 9.5], [206.97, 3.01, 0.32, 9.18], [311.97, 3.46, 0.47, 9.21], [461.97, 4.39, 0.16, 8.95], [694.47, 5.06, 0.08, 8.69], [1039.47, 5.67, 0.07, 7.9]], "highest_potential_energy": {"eV": 10.03, "as_percent_of_the_kick": 84, "fs": 162.0, "the_struck_atom's_distance_from_its_site_Å": 2.93}, "most_kinetic_energy_of_another_atom": {"element": "Se", "eV": 0.36, "fs": 177.0}, "closest_approaches_Å": {"Se–Se": 2.05, "Se–W": 2.29, "W–W": 2.9}, "error_of_the_PAW_files_for_two_free_atoms_that_close_as_percent_of_the_kick": {"Se–Se": -0.1, "Se–W": 0.1}}, "what_it_leaves_in_r²SCAN": {"kick_eV": 11.9, "the_struck_atom_ends": "between sites, 5.9 Å from its start", "empty_sites": [{"element": "Se", "from_the_struck_atom's_site_Å": 0.0}], "atoms_out_of_place": 1, "those_atoms": [{"atom": "the struck Se (number 2)", "moved_Å": 5.95, "nearest_site": "Se", "from_that_site_Å": 1.87, "from_the_nearest_empty_site_or_its_periodic_image_Å": 5.95, "neighbours_Å": [["Se", 2.31], ["Se", 2.34]]}], "atoms_that_took_a_like_atom's_site": 0, "stored_energy_eV": 6.83, "stored_as_percent_of_the_kick": 57}, "energies_by_method": {"about": "Single points in VASP, without spin, on the r²SCAN structures from the kick of 11.9 eV, each less the perfect cell's energy in the same method. They show how far the methods agree on the energies behind the threshold, and aren't thresholds themselves.", "potential_energy_of_its_highest_frame": {"r²SCAN": {"eV": 10.03}, "PBEsol": {"eV": 9.38, "percent_over_r²SCAN": -6.4}, "RPBE": {"eV": 9.6, "percent_over_r²SCAN": -4.3}, "HSE06": {"eV": 10.29, "percent_over_r²SCAN": 2.6}, "with_other_settings": {"r²SCAN on four k-points": {"eV": 10.01, "percent_over_r²SCAN": -0.2}}, "the_methods_agree_on_its_sign": true}, "energy_stored_in_the_relaxed_damage": {"r²SCAN": {"eV": 6.83}, "PBEsol": {"eV": 6.24, "percent_over_r²SCAN": -8.6}, "RPBE": {"eV": 6.65, "percent_over_r²SCAN": -2.6}, "HSE06": {"eV": 6.87, "percent_over_r²SCAN": 0.7}, "with_other_settings": {"r²SCAN on four k-points": {"eV": 6.84, "percent_over_r²SCAN": 0.2}}, "the_methods_agree_on_its_sign": true}, "spin": "In r²SCAN, a start from parallel moments on the atoms around the damage finds no lower state with spin."}, "projectiles_from_r²SCAN's_threshold_for_any_damage": {"about": "The least energy with which each could hand a free atom of this element 11.4 eV, in one head-on collision. These aren't a real ion's thresholds: it loses energy on its way in and pushes on several atoms at once, but in a compound can hand on more by way of another element's atom.", "ions_eV": {"H": 229.0, "He": 62.1, "B": 26.9, "F": 18.2, "Ar": 12.8, "As": 11.4, "Xe": 12.2}, "electron_keV": 314.0}, "doubts": ["Some of these results are doubtful; see the notes after them."], "structures": {"about": "Lengths are in Å, positions are Cartesian, and atoms are counted from 0.", "primitive_cell": {"symbols": ["W", "W", "Se", "Se", "Se", "Se"], "cell": [[3.3054, 0.0, 0.0], [-1.6527, 2.8625, 0.0], [0.0, 0.0, 13.1797]], "positions": [[0.0, 1.9084, 3.2949], [1.6527, 0.9542, 9.8848], [0.0, 1.9084, 8.2177], [1.6527, 0.9542, 4.962], [1.6527, 0.9542, 1.6278], [0.0, 1.9084, 11.5519]]}, "struck_atom_of_the_primitive_cell": 2, "supercell_in_primitive_vectors": [[3, 2, -1], [2, 3, 1], [5, 0, 0]], "struck_atom_of_the_supercell": {"number": 2, "starts_at": [0.0, 1.908, 8.22]}, "supercell_after_the_kick_of_11.9_eV": {"symbols": ["W", "W", "Se", "Se", "Se", "Se", "W", "W", "Se", "Se", "Se", "Se", "W", "W", "Se", "Se", "Se", "Se", "W", "W", "Se", "Se", "Se", "Se", "W", "W", "Se", "Se", "Se", "Se", "W", "W", "Se", "Se", "Se", "Se", "W", "W", "Se", "Se", "Se", "Se", "W", "W", "Se", "Se", "Se", "Se", "W", "W", "Se", "Se", "Se", "Se", "W", "W", "Se", "Se", "Se", "Se", "W", "W", "Se", "Se", "Se", "Se", "W", "W", "Se", "Se", "Se", "Se", "W", "W", "Se", "Se", "Se", "Se", "W", "W", "Se", "Se", "Se", "Se", "W", "W", "Se", "Se", "Se", "Se", "W", "W", "Se", "Se", "Se", "Se", "W", "W", "Se", "Se", "Se", "Se", "W", "W", "Se", "Se", "Se", "Se", "W", "W", "Se", "Se", "Se", "Se", "W", "W", "Se", "Se", "Se", "Se", "W", "W", "Se", "Se", "Se", "Se", "W", "W", "Se", "Se", "Se", "Se", "W", "W", "Se", "Se", "Se", "Se", "W", "W", "Se", "Se", "Se", "Se", "W", "W", "Se", "Se", "Se", "Se"], "cell": [[6.6108, 5.7251, -13.1797], [1.6527, 8.5876, 13.1797], [16.5269, 0.0, 0.0]], "positions": [[-0.01, 1.92, 3.24], [1.54, 1.02, 10.0], [-3.25, -2.8, 6.6], [1.63, 0.94, 4.92], [1.67, 0.96, 1.6], [0.04, 1.93, 11.78], [3.3, 1.91, 3.29], [4.94, 0.95, 9.89], [3.19, 1.9, 8.27], [4.95, 0.95, 4.96], [4.96, 0.95, 1.63], [3.3, 1.89, 11.59], [1.65, 4.77, 3.28], [3.27, 3.8, 9.93], [1.6, 4.69, 8.29], [3.3, 3.82, 4.95], [3.3, 3.81, 1.62], [1.63, 4.75, 11.6], [6.61, 1.91, 3.29], [8.26, 0.96, 9.91], [6.61, 1.91, 8.23], [8.28, 0.94, 4.93], [8.25, 0.96, 1.61], [6.59, 1.9, 11.56], [4.96, 4.76, 3.27], [6.61, 3.81, 9.91], [4.93, 4.78, 8.28], [6.61, 3.82, 4.95], [6.62, 3.8, 1.63], [4.95, 4.73, 11.59], [3.29, 7.62, 3.2], [4.95, 6.67, 9.98], [3.31, 7.65, 8.32], [4.96, 6.71, 4.89], [4.95, 6.64, 1.57], [3.28, 7.55, 11.67], [9.92, 1.92, 3.25], [11.58, 0.97, 10.02], [9.97, 1.89, 8.28], [11.58, 0.92, 4.86], [11.54, 1.03, 1.51], [9.88, 1.93, 11.61], [8.27, 4.77, 3.28], [9.93, 3.82, 9.92], [8.27, 4.78, 8.26], [9.92, 3.81, 4.94], [9.91, 3.84, 1.61], [8.26, 4.75, 11.58], [6.63, 7.62, 3.19], [8.26, 6.67, 9.95], [6.6, 7.67, 8.34], [8.24, 6.7, 4.92], [8.3, 6.65, 1.59], [6.63, 7.56, 11.68], [4.96, 10.42, 3.04], [6.69, 9.51, 10.11], [4.97, 10.49, 8.7], [6.57, 9.54, 4.79], [6.67, 9.49, 1.47], [4.95, 10.47, 11.76], [13.22, 1.91, 3.21], [14.99, 1.03, 10.09], [13.33, 1.88, 8.36], [14.87, 0.92, 4.86], [14.89, 1.03, 1.5], [13.24, 1.93, 11.67], [11.57, 4.77, 3.28], [13.26, 3.81, 9.96], [11.6, 4.74, 8.26], [13.22, 3.78, 4.92], [13.22, 3.85, 1.6], [11.57, 4.78, 11.58], [9.92, 7.63, 3.27], [11.58, 6.67, 9.9], [9.9, 7.65, 8.27], [11.56, 6.68, 4.96], [11.58, 6.68, 1.63], [9.94, 7.63, 11.58], [8.26, 10.5, 3.19], [9.92, 9.56, 9.95], [8.22, 10.54, 8.36], [9.88, 9.56, 4.91], [9.96, 9.52, 1.59], [8.34, 10.51, 11.7], [6.7, 13.41, 3.08], [8.26, 12.44, 10.04], [6.62, 13.45, 8.45], [8.22, 12.41, 4.85], [8.34, 12.39, 1.5], [6.66, 13.43, 11.76], [14.88, 4.77, 3.28], [16.53, 3.68, 10.0], [14.93, 4.67, 8.28], [16.53, 3.8, 4.94], [16.53, 3.84, 1.61], [14.91, 4.78, 11.6], [13.22, 7.63, 3.3], [14.89, 6.66, 9.9], [13.23, 7.61, 8.23], [14.88, 6.68, 4.96], [14.86, 6.68, 1.63], [13.23, 7.64, 11.55], [11.58, 10.49, 3.28], [13.22, 9.54, 9.88], [11.54, 10.51, 8.24], [13.22, 9.55, 4.96], [13.22, 9.53, 1.63], [11.6, 10.51, 11.57], [9.92, 13.35, 3.24], [11.56, 12.43, 9.9], [9.82, 13.44, 8.32], [11.55, 12.41, 4.94], [11.6, 12.4, 1.62], [9.97, 13.41, 11.63], [16.52, 7.63, 3.28], [18.17, 6.65, 9.94], [16.55, 7.63, 8.25], [18.2, 6.69, 4.92], [18.14, 6.65, 1.59], [16.51, 7.62, 11.57], [14.87, 10.5, 3.29], [16.53, 9.55, 9.93], [14.89, 10.49, 8.23], [16.57, 9.56, 4.91], [16.49, 9.53, 1.6], [14.85, 10.5, 11.55], [13.22, 13.36, 3.29], [14.86, 12.41, 9.89], [13.21, 13.36, 8.22], [14.89, 12.41, 4.95], [14.85, 12.4, 1.62], [13.22, 13.37, 11.55], [18.19, 10.5, 3.19], [19.76, 9.49, 10.09], [18.23, 10.5, 8.32], [19.88, 9.55, 4.8], [19.77, 9.49, 1.47], [18.11, 10.51, 11.67], [16.52, 13.35, 3.25], [18.19, 12.41, 10.0], [16.57, 13.35, 8.27], [18.23, 12.4, 4.86], [18.1, 12.39, 1.5], [16.48, 13.38, 11.59], [19.75, 13.41, 3.09], [21.49, 12.49, 10.16], [19.89, 13.37, 8.41], [21.49, 12.44, 4.48], [21.48, 12.43, 1.43], [19.77, 13.41, 11.73]]}}, "notes_on_the_results": {"doubts": ["At 11.9 eV the total energy drifted by -0.4 eV, or 3% of the kick."]}, "run_times": ["r²SCAN+rVV10 relaxation of the crystal's own cell in VASP (6 atoms): 767 s on 16 vCPUs (AMD EPYC).", "r²SCAN relaxation in VASP (150 atoms): 704 s on 32 vCPUs (AMD EPYC).", "a leg of a r²SCAN trajectory in VASP, 6 runs (150 atoms): 401 to 7,379 s each on 32 vCPUs (AMD EPYC, Intel Xeon).", "r²SCAN relaxation after a trajectory, in VASP (150 atoms): 536 s on 32 vCPUs (AMD EPYC).", "single points in VASP (r²SCAN, PBEsol, RPBE), 3 runs (150 atoms): 282 to 465 s each on 32 vCPUs (AMD EPYC).", "single point in VASP (r²SCAN), 4 runs (150 atoms): 315 to 1,162 s each on 32 vCPUs (AMD EPYC).", "single points in VASP (r²SCAN, HSE06), 3 runs (150 atoms): 2,944 to 4,654 s each on 32 vCPUs (AMD EPYC, Intel Xeon).", "r²SCAN single point in VASP, with Bader's charges by critic2 (150 atoms): 245 s on 32 vCPUs (AMD EPYC)."]}